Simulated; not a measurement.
{"formula": "Sr3AuIn", "space_group": "C2/m", "property": "relaxed structure and formation energy", "method": {"name": "r²SCAN", "program": "dft", "known_error": "On alloys and other crystals with few anions or none in our tests, it missed measured formation enthalpies by 0.05 eV per atom and volumes by 1.5% on average. Its competing phases and elements may have used any of our builds. Put on one zero, their energies agreed within 0.13 meV per atom in nine of ten, but about one magnetic run in fifty ended in another state."}, "notes": ["A learned potential took the relaxation's first steps, and DFT finished it. No distortion of lower symmetry was looked for, except any that an order of spins or orbitals brings, so the crystal may be unstable against one.", "In our tests the cohesive energies of 22 transition metals missed by 0.4 eV per atom on average, and a compound carries its elements' errors in proportion.", "The states at the Fermi level are averaged over about 0.1 eV.", "A label such as Sr1 counts that element's sites, in the structure's order.", "The formation energy is relative to fcc Sr (ferromagnetic in r²SCAN, unlike the real metal; the moments lower that metal by about 8 meV per Sr atom), fcc Au and tetragonal In."], "structure": {"cell": {"a": 16.506, "b": 5.12, "c": 10.647, "beta": 125.04}, "sites": [["Sr", "4i", 0.0915, 0, 0.4358], ["Sr", "4i", 0.3409, 0, 0.182], ["Sr", "4i", 0.3667, 0, 0.7941], ["Au", "4i", 0.2745, 0, 0.4153], ["In", "4i", 0.0717, 0, 0.9533]], "relaxed_in": "r²SCAN", "before_relaxation": {"source": "a calculated one from the Alexandria database", "space_group": "C2/m", "cell": {"a": 16.921, "b": 4.87, "c": 10.999, "beta": 124.43}, "sites": [["Sr", "4i", 0.0887, 0, 0.4407], ["Sr", "4i", 0.3363, 0, 0.1846], ["Sr", "4i", 0.3669, 0, 0.7957], ["Au", "4i", 0.2701, 0, 0.4185], ["In", "4i", 0.0683, 0, 0.9396]]}}, "values": {"formation_energy_eV_per_atom": -0.532, "cohesive_energy_eV_per_atom": 2.77, "band_gap_eV": 0.0, "states_at_fermi_level_per_eV_per_atom": 0.54, "unenhanced_sommerfeld_coefficient_mJ_per_K2_per_mol_of_atoms": 1.28, "density_g_per_cm3": 5.18, "volume_Å3_per_atom": 36.84, "magnetic_order": "antiferromagnetic", "kind_of_order_is_decided_in_this_method": false, "net_moment_μB_per_formula_unit": 0.0, "formation_energy_with_spin_orbit_eV_per_atom": -0.533, "band_gap_with_spin_orbit_eV": 0.0, "states_at_fermi_level_with_spin_orbit_per_eV_per_atom": 0.6, "dimensions_of_bonding": 3, "is_polar": false, "nearest_neighbours_Å": {"In–In": 3.05, "Sr–Au": 3.15}, "neighbours": {"Sr1": "3 Au at 3.15 Å, 1 In at 3.41 Å and 4 Sr (2 at 3.87, 1 at 3.91 and 1 at 3.97 Å)", "Sr2": "1 Au at 3.24 Å, 3 In (2 at 3.62 and 1 at 3.64 Å) and 9 Sr at 4.15 to 4.40 Å", "Sr3": "3 Au (2 at 3.32 and 1 at 3.40 Å), 4 In (2 at 3.42 and 2 at 3.78 Å) and 4 Sr (2 at 3.87, 1 at 3.91 and 1 at 4.05 Å)", "Au": "7 Sr at 3.15 to 3.40 Å and 2 Au at 3.48 Å", "In": "1 In at 3.05 Å and 8 Sr at 3.41 to 3.78 Å"}, "energy_above_hull_meV_per_atom": null}, "notes_on_the_results": {"notes": ["The energy above the hull has no value, since the competing phases weren't searched for spins that no one atom holds, which could lower them too. Nor were the elements, so the formation energy may be too low. The crystal's state without spin lies at least 73 meV per atom above the hull, by our list of measured and predicted phases in the same method, and perhaps much more.", "The values with spin–orbit coupling rest on a further run, with no atom moved and the spins started along c. All the others leave it out. The coupling's change in the states at the Fermi level is only rough, above all near a band's edge, since its tetrahedra aren't corrected for the bands' curvature.", "The magnetic order is undecided, since the lowest states are too close to rank with confidence. The spin density's absolute value adds up to 0.49 μB per formula unit, and the moments within atomic spheres, without their signs, to 0.03. Before it's relaxed, this state lies 1.9 meV per atom below the one without spin, and 1.8 on a finer k-mesh. Another pattern of the spins is too close in energy to rank, so the pattern is in doubt, and with it the bands near the Fermi level. DFT often gives a metal weak moments that the real one lacks, so this one's may not be real.", "The lowest ferrimagnetic state lies 0.5 meV per atom above this one, with the full k-points and before either is relaxed."]}, "run_times": {"relaxation_and_ground_state": ["The learned potential PET-MAD, first guess at the structure, which DFT may not use (10 atoms): 16 s on 4 vCPUs (AMD EPYC).", "r²SCAN single point, 2 runs (10 atoms): 17 s (108 k-points, light settings) and 37 s (30 k-points, spin-polarised) on 4 vCPUs (AMD EPYC).", "r²SCAN single point, 8 runs (10 atoms, 108 k-points, spin-polarised, light settings): 14 to 41 s each on 16 vCPUs (AMD EPYC), summing to 3.6 min.", "r²SCAN relaxation, 2 runs (10 atoms): 20 s (240 k-points, 3 steps) and 1.7 min (120 k-points, spin-polarised, 10 steps) on 16 vCPUs (AMD EPYC).", "r²SCAN single point, 21 runs: from 12 s (10 atoms, 72 k-points, light settings) to 8.4 min (10 atoms, 640 k-points, spin-polarised) on 4 vCPUs (Intel Xeon), summing to 65 min.", "r²SCAN single point (20 atoms, 320 k-points, spin-polarised): 7.8 min on 16 vCPUs (Intel Xeon).", "r²SCAN relaxation (20 atoms, 120 k-points, spin-polarised, 4 steps): 8.3 min on 16 vCPUs (Intel Xeon).", "r²SCAN single point with band energies (20 atoms, 120 k-points, bands at 96 k-points, spin-polarised): 2.5 min on 16 vCPUs (Intel Xeon).", "r²SCAN single point with density of states (20 atoms, 36 k-points, 288-point k-mesh for the density of states, spin-polarised): 3.5 min on 16 vCPUs (Intel Xeon).", "r²SCAN+SOC single point with density of states (20 atoms, 36 k-points, 288-point k-mesh for the density of states): 2.0 h on 16 vCPUs (Intel Xeon).", "Together these used 44 vCPU-hours."]}}